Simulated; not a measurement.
{"material": "amorphous SiO₂/largely crystalline HfO₂ with an oxide layer of Nb, at 10.9×10¹⁴ cations/cm²", "family": "thinner and thicker dipole layers between amorphous silica and largely crystalline hafnia", "design": {"dopant": "Nb", "codopant": null, "share": 50, "cations": 12}, "added_cations_1e14_per_cm2": {"Nb": 10.88}, "method": "Learned potentials made this structure. NEP89 quenched the two films, and PET-MAD relaxed them, and then, with every mass set to 25 u, melted the middle of the stack at 5000 K, held it at 3200 K for 4.5 ps, cooled it to 1400 K in 9 ps and then to 100 K, and relaxed it. r²SCAN at 500 eV (PAW, Γ point, dipole correction) then relaxed it for up to 12 steps, towards 0.12 eV/Å. Atoms tagged 0 stayed where the potentials put them, and those tagged 2 moved as one body. The undoped stacks' and crystalline oxides' values were calculated beforehand in the DFT code, with the same PAW files. A threshold shift is the vacuum step of a blank, which is the same stack with a layer of HfO₂, less this stack's. The blank's layer has as many cations as this one. What HSE06 adds to the blank is taken from a blank with eight. No cell was tested for whether bonds still join the silica to the hafnia.", "check_against_measurements": "At this dose the method failed its check. With La, Al and Y, mean shifts from the blank were 0.37 V off, where predicting no shift gives 0.29, though the three came out in the measured order. From the stack with no layer, which wasn't the check's zero, they were 0.20 V off. The measured values were interpolated or scaled from other doses, and the other elements and quantities are unchecked at this one. No measured shift was compared for Nb.", "limits": "There is no silicon channel, gate metal or fixed charge, and the layer was put at the interface by hand. The potentials have no explicit long-range electrostatics. PET-MAD's energies favour large dipoles more than r²SCAN's do, so it probably exaggerates differences between layers. The slab's free faces can set its gap. The melt's height is fixed by an assumed volume for each oxide, which the added thickness mostly repeats.", "note": "This is one small glass. Its step scatters from glass to glass by 0.6 to 1.2 V, depending on the layer, so only the mean of many is a prediction. A state's shares are as the DFT code divides it among the atoms, and another division would give other shares.", "zero_of_the_shifts": "The blank only adds HfO₂ to HfO₂, which should shift nothing, yet its vacuum step lies 0.41 ± 0.05 V from that of the stack with no layer, for an unknown cause. So the zero of these shifts is unsure by about that much, and those from the blank were mostly more negative than the measured ones.", "threshold_shift_of_all_cells_V": {"mean": -0.447, "standard_error": 0.063, "cells": 127, "mean_from_the_stack_with_no_layer": -0.03}, "r2SCAN": {"vacuum_step_hafnia_less_silica_eV": -1.172, "slab_gap_eV": 3.213, "highest_filled_state_shares": {"O": 0.95, "Si": 0.0, "Hf": 0.04, "Nb": 0.0}, "lowest_empty_state_shares": {"O": 0.31, "Si": 0.0, "Hf": 0.02, "Nb": 0.66}, "threshold_shift_V": -0.08, "largest_force_left_eV_per_angstrom": 0.119, "dopants": {"Nb": {"effective_coordination_number": 4.69, "oxygen_bond_angstrom": 1.917, "share_of_its_oxygens_on_Si": 0.09, "share_of_its_oxygens_on_Hf": 0.59}}, "Si_O_Si_bridges": 46, "oxygens_on_one_Si": 4, "O_O_bonds": 0}, "structure_from_the_learned_potentials": {"cell_angstrom": [10.5, 10.5, 31.0], "elements": "O O O O Si O O Si Si Si O O Si O O O O Si Si O O O O O Si Si O Si O O O O O Si Si Si O Si Si Si Si O O O O O O Si O O O O O O O O O O Si Si Si O O Si O O Si O O O Si O O O Hf O O Hf O O O Hf O O Hf O Hf Hf O O O O Hf Hf Hf O O O Hf Hf O O O O O O O Hf Hf Hf Hf O O Hf Hf O O O O Hf O O Hf Hf O Hf O Hf O O O Hf O O O O O O Hf O O O O O O O O Nb O Nb O Nb Nb Nb O O O O O Nb Nb O Nb O O O O O O O O Nb O Nb O O O O O O O O O Nb O Nb", "tags": "010010111110011101101110100110101000000001110010011010100001000001101110212112121222212221121112211222222211111112221111121121121212121222221211111111111111111111111111111111111111111111", "positions_angstrom": [[6.782, 2.084, 7.267], [9.286, 8.434, 10.558], [2.41, 1.189, 8.065], [6.141, 0.869, 5.028], [1.843, 7.885, 10.458], [6.708, 7.78, 6.296], [5.391, 7.328, 12.019], [9.28, 1.09, 11.716], [10.319, 5.544, 9.568], [6.3, 8.572, 11.501], [1.358, 2.161, 10.038], [4.824, 8.987, 5.149], [7.979, 6.825, 6.714], [4.912, 2.207, 11.949], [5.036, 5.698, 9.82], [0.741, 6.801, 9.998], [10.348, 5.186, 7.949], [2.816, 1.979, 9.396], [8.319, 7.488, 9.638], [9.706, 1.882, 7.67], [9.877, 10.21, 12.333], [8.222, 0.462, 15.546], [8.778, 5.955, 9.976], [5.014, 4.557, 7.465], [5.09, 0.953, 10.868], [10.426, 5.354, 6.334], [1.465, 5.712, 5.882], [0.925, 3.082, 11.276], [1.984, 9.022, 9.286], [2.702, 5.34, 8.16], [0.295, 4.395, 10.592], [10.083, 3.88, 5.778], [10.263, 2.324, 12.111], [9.359, 0.531, 8.504], [7.016, 2.098, 5.655], [4.957, 0.007, 5.756], [5.346, 5.989, 5.206], [6.513, 0.741, 8.124], [1.21, 9.049, 7.788], [5.143, 7.518, 5.816], [9.977, 2.309, 6.124], [6.834, 8.026, 10.041], [7.582, 8.744, 12.481], [3.137, 6.965, 10.786], [9.336, 6.486, 5.839], [7.905, 10.429, 8.143], [3.613, 0.869, 10.249], [2.366, 6.455, 7.033], [0.948, 1.643, 5.789], [3.973, 3.231, 14.154], [6.114, 1.22, 9.629], [7.331, 5.355, 6.903], [5.915, 7.455, 15.528], [8.602, 1.874, 5.315], [3.676, 3.384, 9.368], [1.222, 7.476, 7.578], [6.362, 3.542, 5.254], [3.753, 7.246, 6.679], [2.174, 0.802, 6.469], [4.479, 6.232, 11.269], [5.979, 4.816, 6.184], [10.334, 9.829, 8.063], [5.356, 10.391, 7.353], [4.13, 4.898, 8.781], [1.809, 9.721, 6.44], [5.478, 9.97, 11.429], [3.877, 3.376, 12.536], [3.577, 0.885, 5.648], [9.255, 0.939, 10.086], [9.806, 3.028, 15.759], [9.184, 8.767, 12.152], [8.545, 7.534, 8.034], [7.624, 5.608, 24.146], [5.761, 6.897, 22.286], [2.372, 6.727, 24.442], [4.383, 1.627, 20.328], [1.073, 9.69, 14.884], [9.374, 1.475, 24.444], [3.869, 5.296, 15.976], [7.622, 8.134, 23.954], [5.87, 4.218, 22.093], [4.122, 4.143, 25.542], [4.114, 2.886, 23.959], [5.873, 8.099, 25.905], [2.372, 1.478, 24.444], [3.397, 8.354, 14.324], [5.874, 6.725, 24.437], [4.122, 9.392, 25.54], [2.375, 5.293, 25.972], [5.757, 1.886, 15.77], [5.901, 9.391, 22.235], [0.619, 8.133, 23.956], [7.573, 8.207, 21.777], [2.664, 0.462, 20.392], [4.275, 2.949, 21.857], [5.876, 5.291, 25.966], [0.62, 2.884, 23.961], [4.06, 4.269, 20.261], [2.541, 7.681, 18.814], [5.874, 1.476, 24.442], [9.373, 2.848, 25.914], [2.37, 8.1, 25.912], [5.872, 0.04, 25.969], [2.374, 0.042, 25.97], [4.122, 0.361, 24.15], [7.622, 2.883, 23.958], [5.858, 1.687, 22.347], [8.049, 5.708, 18.593], [7.694, 3.212, 21.71], [0.546, 2.634, 21.525], [5.882, 0.279, 20.811], [4.289, 9.629, 20.267], [6.287, 4.564, 16.098], [0.622, 9.389, 25.541], [7.623, 9.388, 25.539], [9.374, 0.038, 25.971], [0.892, 3.79, 17.914], [2.412, 1.913, 22.256], [2.525, 9.684, 22.021], [4.844, 9.239, 15.626], [9.568, 6.951, 22.26], [7.623, 0.359, 24.152], [4.071, 8.24, 21.856], [5.689, 5.669, 20.593], [9.372, 8.097, 25.908], [0.756, 8.741, 21.971], [9.878, 5.616, 19.44], [7.624, 4.142, 25.539], [7.333, 4.374, 20.086], [9.372, 5.291, 25.968], [1.955, 2.369, 19.807], [0.623, 4.14, 25.545], [2.286, 7.147, 22.401], [5.872, 2.851, 25.91], [3.737, 3.126, 17.509], [0.623, 0.357, 24.151], [0.625, 5.606, 24.152], [2.372, 2.85, 25.916], [9.375, 6.724, 24.439], [4.114, 8.136, 23.956], [3.319, 10.417, 16.275], [4.122, 5.61, 24.151], [9.882, 2.248, 19.688], [8.801, 5.416, 14.192], [7.453, 3.052, 14.324], [5.76, 10.29, 14.233], [1.613, 8.575, 11.925], [8.05, 9.361, 17.215], [1.27, 8.219, 17.237], [10.065, 2.628, 17.738], [0.564, 0.278, 20.847], [1.644, 8.31, 13.834], [5.094, 6.374, 16.761], [2.717, 3.893, 18.886], [9.3, 1.691, 22.223], [5.934, 5.821, 18.415], [1.47, 4.492, 21.122], [1.005, 6.775, 14.865], [7.847, 1.195, 12.492], [4.76, 3.403, 15.863], [1.615, 10.021, 16.847], [8.929, 8.478, 15.719], [9.076, 0.393, 20.381], [2.475, 5.7, 18.523], [0.557, 1.057, 17.143], [8.39, 3.714, 17.657], [8.019, 7.781, 18.078], [2.292, 3.277, 12.152], [8.961, 5.905, 16.616], [4.328, 4.901, 12.174], [7.505, 1.591, 20.422], [0.109, 5.776, 21.072], [6.266, 9.739, 17.068], [9.631, 6.87, 15.063], [9.911, 7.8, 13.228], [4.05, 7.866, 17.351], [2.22, 9.881, 18.763], [7.468, 9.624, 20.232], [9.279, 9.439, 21.8], [7.421, 6.833, 20.363], [9.044, 0.01, 18.462], [0.962, 7.605, 20.29], [4.071, 7.043, 20.218], [8.331, 4.111, 15.569], [9.544, 4.214, 21.79], [7.11, 1.117, 14.324]]}, "structure_after_r2SCAN": {"cell_angstrom": [10.5, 10.5, 31.0], "elements": "O O O O Si O O Si Si Si O O Si O O O O Si Si O O O O O Si Si O Si O O O O O Si Si Si O Si Si Si Si O O O O O O Si O O O O O O O O O O Si Si Si O O Si O O Si O O O Si O O O Hf O O Hf O O O Hf O O Hf O Hf Hf O O O O Hf Hf Hf O O O Hf Hf O O O O O O O Hf Hf Hf Hf O O Hf Hf O O O O Hf O O Hf Hf O Hf O Hf O O O Hf O O O O O O Hf O O O O O O O O Nb O Nb O Nb Nb Nb O O O O O Nb Nb O Nb O O O O O O O O Nb O Nb O O O O O O O O O Nb O Nb", "tags": "010010111110011101101110100110101000000001110010011010100001000001101110212112121222212221121112211222222211111112221111121121121212121222221211111111111111111111111111111111111111111111", "positions_angstrom": [[6.782, 2.084, 7.267], [9.228, 8.561, 10.477], [2.41, 1.189, 8.065], [6.141, 0.869, 5.028], [1.837, 7.946, 10.419], [6.708, 7.78, 6.296], [5.365, 7.348, 12.002], [9.24, 1.224, 11.656], [10.306, 5.617, 9.554], [6.25, 8.594, 11.46], [1.318, 2.253, 9.961], [4.824, 8.987, 5.149], [7.979, 6.825, 6.714], [4.911, 2.236, 11.91], [4.984, 5.772, 9.799], [0.692, 6.908, 9.966], [10.348, 5.186, 7.949], [2.792, 2.009, 9.382], [8.291, 7.534, 9.625], [9.706, 1.882, 7.67], [9.785, 10.345, 12.301], [8.208, 0.768, 15.363], [8.771, 6.017, 9.996], [5.014, 4.557, 7.465], [5.042, 0.964, 10.846], [10.426, 5.354, 6.334], [1.465, 5.712, 5.882], [0.918, 3.156, 11.221], [2.063, 9.035, 9.221], [2.702, 5.34, 8.16], [0.326, 4.503, 10.588], [10.083, 3.88, 5.778], [10.249, 2.425, 12.056], [9.359, 0.531, 8.504], [7.016, 2.098, 5.655], [4.957, 0.007, 5.756], [5.346, 5.989, 5.206], [6.513, 0.741, 8.124], [1.21, 9.049, 7.788], [5.143, 7.518, 5.816], [9.977, 2.309, 6.124], [6.791, 8.036, 10.009], [7.534, 8.822, 12.424], [3.053, 6.964, 10.866], [9.336, 6.486, 5.839], [7.905, 10.429, 8.143], [3.542, 0.903, 10.281], [2.366, 6.455, 7.033], [0.948, 1.643, 5.789], [3.922, 3.25, 14.086], [6.066, 1.217, 9.608], [7.331, 5.355, 6.903], [5.841, 7.759, 15.264], [8.602, 1.874, 5.315], [3.689, 3.391, 9.372], [1.222, 7.476, 7.578], [6.362, 3.542, 5.254], [3.753, 7.246, 6.679], [2.174, 0.802, 6.469], [4.438, 6.261, 11.264], [5.979, 4.816, 6.184], [10.334, 9.829, 8.063], [5.356, 10.391, 7.353], [4.13, 4.898, 8.781], [1.809, 9.721, 6.44], [5.401, 9.968, 11.381], [3.864, 3.394, 12.477], [3.577, 0.885, 5.648], [9.245, 1.012, 10.047], [9.681, 3.348, 15.479], [9.123, 8.904, 12.062], [8.545, 7.534, 8.034], [7.541, 6.08, 23.832], [5.668, 7.354, 21.978], [2.289, 7.199, 24.129], [4.294, 2.047, 20.04], [1.054, 10.017, 14.628], [9.291, 1.947, 24.13], [3.804, 5.535, 15.685], [7.539, 8.606, 23.64], [5.778, 4.665, 21.794], [4.039, 4.615, 25.229], [4.031, 3.358, 23.646], [5.79, 8.571, 25.592], [2.289, 1.95, 24.13], [3.39, 8.676, 14.133], [5.792, 7.197, 24.124], [4.039, 9.864, 25.227], [2.292, 5.765, 25.659], [5.809, 2.188, 15.753], [5.827, 9.843, 21.93], [0.536, 8.605, 23.643], [7.484, 8.644, 21.452], [2.583, 0.874, 20.093], [4.194, 3.385, 21.547], [5.793, 5.763, 25.652], [0.538, 3.356, 23.648], [3.957, 4.695, 19.96], [2.431, 8.093, 18.516], [5.791, 1.948, 24.129], [9.29, 3.32, 25.6], [2.287, 8.572, 25.598], [5.79, 0.512, 25.655], [2.291, 0.514, 25.656], [4.039, 0.833, 23.837], [7.539, 3.355, 23.645], [5.792, 2.142, 22.032], [7.983, 6.061, 18.335], [7.612, 3.639, 21.419], [0.469, 3.072, 21.237], [5.803, 0.706, 20.504], [4.216, 10.045, 19.971], [6.209, 4.883, 15.91], [0.54, 9.861, 25.227], [7.54, 9.86, 25.226], [9.291, 0.51, 25.657], [0.781, 4.198, 17.628], [2.332, 2.352, 21.959], [2.445, 10.107, 21.721], [4.799, 9.569, 15.449], [9.497, 7.41, 21.952], [7.541, 0.831, 23.838], [3.985, 8.674, 21.542], [5.592, 6.103, 20.301], [9.289, 8.569, 25.595], [0.658, 9.197, 21.654], [9.807, 6.049, 19.194], [7.542, 4.614, 25.225], [7.248, 4.761, 19.797], [9.289, 5.763, 25.654], [1.845, 2.779, 19.533], [0.541, 4.612, 25.232], [2.168, 7.559, 22.072], [5.789, 3.323, 25.597], [3.649, 3.451, 17.344], [0.541, 0.829, 23.837], [0.542, 6.078, 23.838], [2.289, 3.322, 25.602], [9.292, 7.197, 24.125], [4.031, 8.608, 23.643], [3.289, 10.793, 16.025], [4.039, 6.082, 23.838], [9.81, 2.641, 19.402], [8.735, 5.732, 13.998], [7.296, 3.366, 14.082], [5.683, 10.656, 14.06], [1.59, 8.777, 11.787], [8.048, 9.697, 16.973], [1.137, 8.642, 16.987], [9.986, 2.988, 17.45], [0.487, 0.679, 20.554], [1.635, 8.565, 13.688], [4.992, 6.674, 16.465], [2.582, 4.311, 18.624], [9.222, 2.132, 21.919], [5.863, 6.248, 18.138], [1.41, 4.906, 20.806], [1.022, 7.069, 14.772], [7.786, 1.4, 12.349], [4.721, 3.641, 15.743], [1.559, 10.427, 16.551], [8.915, 8.773, 15.477], [8.996, 0.809, 20.08], [2.358, 6.117, 18.239], [0.541, 1.474, 16.827], [8.308, 4.041, 17.402], [8.06, 8.123, 17.836], [2.293, 3.302, 12.081], [8.886, 6.194, 16.399], [4.332, 4.913, 12.139], [7.442, 2.006, 20.129], [0.071, 6.224, 20.808], [6.248, 10.014, 16.874], [9.635, 7.15, 14.906], [9.931, 7.937, 13.062], [3.939, 8.183, 17.046], [2.174, 10.295, 18.463], [7.378, 10.034, 19.892], [9.171, 9.895, 21.508], [7.339, 7.224, 20.092], [9.061, 0.373, 18.182], [0.864, 8.066, 19.974], [3.976, 7.462, 19.92], [8.203, 4.44, 15.318], [9.475, 4.66, 21.495], [7.057, 1.427, 14.176]]}, "run_times": ["melt and quench of 2 cells with the learned potential PET-MAD, 64 runs (186 atoms): 3,165 to 6,610 s each on 4 vCPUs (AMD EPYC, Intel Xeon).", "r²SCAN relaxation, 128 runs (186 atoms): 113 to 1,153 s each on 16 vCPUs (AMD EPYC, Intel Xeon).", "HSE06 single point, 4 runs (186 atoms): 591 to 1,228 s each on 16 vCPUs (AMD EPYC, Intel Xeon)."]}